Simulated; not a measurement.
{"compound": "Ga(py)I3", "formula": "C5H5GaI3N", "g_per_mol": 529.5, "ligands_with_charges_guessed_from_their_bond_lengths": {"py": "c1ccncc1, bound by 1 N", "I": "[I-], bound by 1 I"}, "crystal": "The start is a measured structure (at 123 K, Alexey Y. Timoshkin et al., 2012, doi:10.1021/ic301507c; COD 4330863). As it's used here, it's in P-1 and is made of molecules, with 2 C5H5GaI3N in a primitive cell.", "method": "Plane-wave PAW DFT in VASP 6.6.1, at 520 eV, without spin–orbit coupling. rev-vdW-DF2 relaxed the crystal, with its cell and in its starting symmetry unless a mode at Γ proved clearly unstable, and the free molecule. r²SCAN-D4, r²SCAN+rVV10 and, in all but the dearest crystals, PBE0-D4 are single points on those structures. The compound is taken to stay this crystal and to evaporate whole: melting, other crystal forms, the loss of a ligand and decomposition weren't calculated, so a value doesn't show that it can be sublimed. Each molecule is in a cube that keeps it over 9 Å from its images, with a dipole correction. The crystal's k-mesh is 2×2×2 for its energies, in a primitive cell of 7.2×8.9×9.8 Å. PBE0's exact exchange is cut off at 7 Å in both phases. No larger or smaller molecule was tried in the vapour. Every method shares rev-vdW-DF2's harmonic vibrations. The crystal has no thermal expansion or disorder, which overstates the entropy of sublimation and the pressure. The gas is ideal, with one conformer and any mirror image. Above its melting point the real pressure is the liquid's, which is lower. The vibrations come from finite differences, of 0.007 Å in the gas and 0.015 Å in the crystal, in a cell of 90 atoms at one k-point, with Phonopy and no dipole–dipole correction. Imaginary modes count as real, and none as under 8 cm⁻¹. By our own approximation, each group that can turn has a weak further spring, so that its entropy tends to a free rotor's and doesn't grow without limit.", "known_errors": ["In a check against measurements, rev-vdW-DF2 met our marks for enthalpies and temperatures, but missed our mark for changes between like compounds. They're mostly halides, carbonyls, cyclopentadienyls and β-diketonates, with no amide or alkoxide. Some vibrations, single points and gases' shapes were redone after its first scores.", "On 69 measured crystals the enthalpy's mean error was 13% in rev-vdW-DF2, 13% in r²SCAN-D4, 19% in r²SCAN+rVV10 and 11% in PBE0-D4, with biases of +8%, +3%, +17% and +3%. Part of that is the measurements', as two of one compound differ by 13% on average, in the 39 that have several. In rev-vdW-DF2 the change between 92 like pairs was off by 14 kJ/mol (81% of its mean size), with the right sign in 40 of the 53 changes of 10 kJ/mol or more.", "On 29, the kelvins at which a measured pressure is reached were off by 8%, 12%, 8% and 12%, in that order of methods, and the pressures by a mean 1.0, 1.6, 1.0 and 1.7 powers of ten. For the 16 metal-organics, hypothetical packings included, log10 of the calculated pressure over the measured one averaged +1.2, +1.9, +0.1 and +2.4, and 9 M(acac)3's entropies of sublimation were 12 to 20% too high, which r²SCAN+rVV10's high enthalpies offset.", "Hypothetical packings were off by 24% in 25 enthalpies and 15% in 6 temperatures, in rev-vdW-DF2. The worst temperature, ZrBr4's, was off by -44%.", "A second DFT program, our DFT code, repeated 44 early crystals' static energies on the same structures. It differed by a mean 1.5% in r²SCAN+rVV10, but was always lower in rev-vdW-DF2: by 4 to 7% for compounds with carbon, and by up to 18% for halides.", "In small crystals, 680 eV (six tested) or finer grids (five) moved the static energies by 0.6% at most. Another 3 Å on the least vacuum and the mesh's least repeat (eleven) moved them by up to 0.3%, or 2% in SbI3. A larger cell for the vibrations moved six crystals' entropies by up to 1.6%, and their lowest optical modes by up to 7%, but in 39 whose first cell had forces of over 0.04 eV/Å it moved the entropy by up to 6%, and in 17 of those a low mode by 10 to 58%. ", "For a random 30 early molecules of over 35 atoms, a longer search of the gas's shapes, from another seed, gained at most 0.6 kJ/mol (0.3% of the static energy). "], "spin": {"net_unpaired_electrons": "0", "about": "No other spin of the crystal's own molecule was calculated."}, "sublimation": [{"change": "Ga(py)I3, crystal → Ga(py)I3, gas", "static_energy_kJ_per_mol": {"rev-vdW-DF2": 120.9, "r²SCAN-D4": 109.7, "r²SCAN+rVV10": 118.9, "PBE0-D4": 134.1, "range": "24.4 kJ/mol, 20% of their mean size"}, "enthalpy_at_298_K_kJ_per_mol": {"rev-vdW-DF2": 115.7, "r²SCAN-D4": 104.5, "r²SCAN+rVV10": 113.7, "PBE0-D4": 128.9, "range": "24.4 kJ/mol, 21% of their mean size"}, "entropy_at_298_K_and_1_bar_J_per_mol_K": 207, "zero_point_change_kJ_per_mol": -1.4}], "vapour_pressure_over_the_crystal": {"°C": [25, 125, 175, 225], "log10_Pa": {"rev-vdW-DF2": [-4.5, 0.6, 2.2, 3.6], "r²SCAN-D4": [-2.5, 2.1, 3.6, 4.7], "r²SCAN+rVV10": [-4.1, 0.8, 2.5, 3.8], "PBE0-D4": [-6.8, -1.1, 0.7, 2.2], "range": [4.3, 3.2, 2.9, 2.5]}, "K_at_which_it_is_133_Pa_(1_Torr)": {"rev-vdW-DF2": 444, "r²SCAN-D4": 400, "r²SCAN+rVV10": 436, "PBE0-D4": 496, "range": "96 K, 22% of their mean size"}}, "parts_of_the_first_static_energy_kJ_per_mol": {"parting_the_rigid_molecules_in_rev-vdW-DF2": 124.1, "their_relaxing_in_the_gas_in_rev-vdW-DF2": -3.2, "the_D4_term_of_r²SCAN-D4": 56.5, "the_D4_term_of_PBE0-D4": 117.6}, "in_rev-vdW-DF2": {"mean_bonds_Å": {"measured": {"Ga–I": 2.518, "Ga–N": 2.0}, "relaxed_crystal": {"Ga–I": 2.553, "Ga–N": 2.03}, "gas": {"Ga–I": 2.538, "Ga–N": 2.081}}, "crystal": {"density_g_per_cm3": 3.138, "short_contacts_between_molecules_Å": {"I···C": 3.58, "I···H": 3.05, "I···I": 4.01}, "lowest_optical_modes_at_Γ_cm-1": "19 25 33 34 35 38 44 46 46 57 63 63", "space_group": "P-1", "hall_symbol": "-P 1", "cell_Å_and_degrees": [7.224, 8.891, 9.766, 74.755, 79.789, 68.376], "fractional_sites": "I 0.0494 0.3062 0.4130; I 0.6892 0.1687 0.2015; I 0.2111 0.2664 0.9771; Ga 0.0387 0.1682 0.2167; N 0.2118 0.9263 0.2701; C 0.4686 0.6013 0.3153; C 0.3124 0.6527 0.2291; C 0.4925 0.7150 0.3795; C 0.1864 0.8166 0.2086; C 0.3611 0.8771 0.3549; H 0.5719 0.4736 0.3313; H 0.2881 0.5677 0.1769; H 0.6131 0.6800 0.4475; H 0.0612 0.8628 0.1426; H 0.3728 0.9712 0.4026"}, "gas": {"Ga(py)I3": {"search": "The learned potential OrbMol-v2 relaxed 16 shaken starts, with any groups turned, and no other isomer tried. DFT relaxed the shape that it has in the crystal's start, and the potential's lowest. They ended within 0.3 kJ/mol.", "ligand_atoms_at_bonding_distance": "Ga has 3 I and 1 N", "dipole_D": 8.47, "symmetry_within_0.3_Å": {"symmetry_number": 1}, "lowest_modes_cm-1": "7 37 48 55 63 82 146 149 179 211 243 259", "structure_Å": "I 1.628 1.369 1.402; I -1.582 -1.456 1.366; I -1.222 1.411 -1.812; Ga -0.079 0.089 0.025; N 1.137 -1.280 -0.963; C 2.794 -3.148 -2.163; C 2.034 -2.275 -2.939; C 2.709 -3.068 -0.773; C 1.213 -1.350 -2.304; C 1.869 -2.121 -0.205; H 3.447 -3.884 -2.636; H 2.071 -2.302 -4.028; H 3.286 -3.732 -0.128; H 0.593 -0.638 -2.855; H 1.762 -2.013 0.876"}}}, "doubts": ["Some of these results are doubtful; see the notes after them."], "notes_on_the_results": {"doubts": ["Free Ga(py)I3 has 1 mode under 15 cm⁻¹ in size. Unless it's only a group's turning, such a mode swings too far in the harmonic model, and each may overstate the pressure two to four times."]}, "run_times": ["r²SCAN single point on a molecule, to choose its spin, in VASP (15 atoms): 68 s on 16 vCPUs (AMD EPYC).", "rev-vdW-DF2 relaxation of a crystal and its cell in VASP (30 atoms): 251 s on 16 vCPUs (AMD EPYC).", "rev-vdW-DF2 force constants of a crystal by finite differences in VASP (90 atoms): 5,156 s on 16 vCPUs (Intel Xeon).", "phonons and free energies from the force constants, in Phonopy (30 atoms): 3 s on 4 vCPUs (Intel Xeon).", "single points on a crystal, up to r²SCAN+rVV10, in VASP (30 atoms): 205 s on 16 vCPUs (AMD EPYC).", "single points on a crystal, up to PBE0, in VASP (30 atoms): 793 s on 16 vCPUs (AMD EPYC).", "rev-vdW-DF2 single point on a molecule in its crystal's shape, in VASP (15 atoms): 75 s on 16 vCPUs (AMD EPYC).", "a search of a molecule's shapes, with the learned potential OrbMol-v2 (15 atoms): 18 s on 8 vCPUs (AMD EPYC).", "rev-vdW-DF2 relaxation of a molecule in VASP, 2 runs (15 atoms): 174 to 307 s each on 16 vCPUs (AMD EPYC, Intel Xeon).", "rev-vdW-DF2 force constants of a molecule by finite differences in VASP, 2 runs (15 atoms): 1,387 to 1,674 s each on 16 vCPUs (AMD EPYC).", "single points on a molecule, up to r²SCAN+rVV10, in VASP (15 atoms): 193 s on 16 vCPUs (AMD EPYC).", "single points on a molecule, up to PBE0, in VASP (15 atoms): 95 s on 16 vCPUs (AMD EPYC)."]}